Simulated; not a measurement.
{"formula": "AgMnV2O7", "space_group": "C2", "property": "piezoelectric response", "method": {"name": "r²SCAN+U (U = 1.7 eV on Mn and 1 eV on V), from the Berry phases and stresses of strained cells, the Born charges and the vibrations at Γ, at 0 K, with those charges from Berry phases, and with the electronic permittivity in HSE06, in its magnetic order", "program": "dft", "known_error": "In our tests of r²SCAN on three crystals like wurtzite, d₃₃ was 2 to 20% from the measured one, and a soft crystal's coefficients, or those whose electrons' and atoms' parts largely cancel, can be much further off; none of those tests was on a magnet."}, "notes": ["Perturbation theory here doesn't take r²SCAN with spin, so the electronic permittivity, on which k² and g rest in part, is HSE06's. In our tests HSE06's electronic permittivity was 5% below the measured one in MnO, and 7 to 25% below PBEsol+U's in four oxides.", "The coefficients are the independent ones of one domain, in Voigt's notation, with x along a and y in the plane of a and b. e is for a held strain, and d for a free crystal. Both change sign in the inverted crystal.", "The remaining notes are on the crystal's structure and ground state.", "In our tests on oxides, the gap in r²SCAN with a U missed measured ones by 0.5 eV on average, and was about as often too wide as too narrow.", "r²SCAN+U can choose the wrong magnetic order, or give one to a crystal that really has none."], "caution": "Some of these results are doubtful; see the notes after them.", "structure": {"cell": {"a": 7.399, "b": 8.299, "c": 4.862, "beta": 106.3}, "sites": [["Ag", "2a", 0, 0, 0], ["Mn", "2a", 0, 0.3985, 0], ["V", "4c", 0.2032, 0.7388, 0.4173], ["O", "2b", 0, 0.8189, 0.5], ["O", "4c", 0.1216, 0.2264, 0.2638], ["O", "4c", 0.1472, 0.5561, 0.257], ["O", "4c", 0.2299, 0.3659, 0.802]], "relaxed_in": "r²SCAN+U (U = 1.7 eV on Mn and 1 eV on V)", "starting_structure": "a calculated one from the Open Quantum Materials Database"}, "values": {"largest_longitudinal_e_C_per_m2": 0.96, "largest_longitudinal_d_pC_per_N": 15.4, "largest_shear_d_pC_per_N": null, "size_of_hydrostatic_d_pC_per_N": 8.4, "largest_longitudinal_g_mV_m_per_N": 149, "largest_thickness_coupling_k2_percent": 5.5, "largest_shear_thickness_coupling_k2_percent": 14.1, "largest_clamped_film_e31f_C_per_m2": 1.48, "largest_harvesting_figure_GPa": null, "e_C_per_m2": {"e14": -0.21, "e16": -0.41, "e21": 0.26, "e22": 0.7, "e23": -0.01, "e25": -0.18, "e34": 0.93, "e36": 1.03}, "d_pC_per_N": null, "elastic_constants_GPa": {"C11": 140, "C12": 59.3, "C13": 78.8, "C22": 94.0, "C23": 84.9, "C33": 168, "C44": 42.9, "C55": 50.4, "C66": 16.8, "C15": 8.5, "C25": 23.7, "C35": 28.7, "C46": 3.2}}, "ground_state": {"method": "r²SCAN+U", "program": "dft", "energy_above_hull_meV_per_atom": 10, "magnetic_order": "ferromagnetic"}, "notes_on_the_results": {"notes": ["Strain coefficients, for a free crystal, as calculated but too unsure to count: d₁₄ = −3.2, d₁₆ = −24.0, d₂₁ = −0.7, d₂₂ = 15.4, d₂₃ = −6.3, d₂₅ = −7.1, d₃₄ = 17.4 and d₃₆ = 58.1 pC/N.", "The longitudinal e is largest in size along (x, y, z) = (0.17, 0.72, 0.68), at +0.96 C/m². Of that, +0.14 comes from the electrons with the atoms held, and +0.82 from the atoms' shifts.", "A plate's most nearly longitudinal thickness vibration has a coupling k² of up to 5.5%, with the plate's normal along b. Along it, the static permittivity with the cell held is 10.3, and the stiffness against stretching is 94 GPa. A shear thickness vibration's k² is up to 14.1%, with the normal along (x, y, z) = (0.47, 0.00, 0.88). Its motion is along (x, y, z) = (0.00, 1.00, 0.00), with an e of 0.98 C/m² in size and a stiffness at zero field of 39.9 GPa. The static permittivity along that normal is 16.5.", "In a film that its substrate holds in the plane, the transverse coefficient e₃₁,f, which is the charge on its faces for a stretch in the plane, is up to 1.48 C/m² in size, with the film's normal along (x, y, z) = (−0.84, 0.28, 0.47). With that normal, e₃₁,f is +1.48 C/m² for a stretch along (x, y, z) = (0.50, 0.72, 0.48), against −0.58 for one across that. Of the +1.48, +0.58 comes from the electrons with the atoms held, and +0.90 from the atoms' shifts, to which the vibration at 23 cm⁻¹ (71% Ag, 13% O and 11% V, by kinetic energy) gives +1.38. Its square over the permittivity is too unsure to count as a result, since a small error in the forces would change that by more than a quarter.", "The strain coefficients d are too unsure to count one by one, since together they would change by more than a quarter with C₁₁, C₂₂, … C₆₆ each 1 GPa stiffer and the vibrations stiffer by their likely error. Most of that change comes from the vibrations, the lowest of which is at 23 cm⁻¹. So stiffened, the largest shear coefficient would be 39.6 pC/N. The largest longitudinal d is less sensitive, and is 15.4 pC/N in size, with the field along b. A plate's largest voltage coefficient g is less sensitive, and is 149 mV m/N in size, with the field along b. The hydrostatic coefficient, which is the polarisation that an equal pressure on all sides gives, is less sensitive, and is 8.4 pC/N in size. For a field along the polar axis, in whichever sense gives the larger result, the least of the three principal strain coefficients is −8.0 pC/N.", "Those oversensitive figures came out as follows: e₃₁,f²/ε 12.5 GPa and the largest shear coefficient 65.0 pC/N.", "For comparison, the crystal was relaxed again and calculated wholly in PBEsol, with a U of 3.9 eV on Mn and 2.4 eV on V. Its volume there is 0.1% smaller. Its gap on the k-mesh is then 0.47 eV. That gives a largest longitudinal e of 0.74 C/m² and d of 13.8 pC/N. That relaxation, and any run in PBEsol with phonons or Berry phases, count in this record's times, but not in its values."]}, "run_times": {"this_property": ["r²SCAN+U finite-difference Γ-point phonons with their ground state, 2 runs (11 atoms, spin-polarised): 12 min (288 k-points) and 49 min (1,080 k-points) on 16 vCPUs (Intel Xeon).", "r²SCAN+U single point with Berry-phase polarisation, 43 runs (11 atoms, spin-polarised): from 19 s to 99 s (both of those: 392 k-points) on 16 vCPUs, summing to 40 min.", "HSE06 single point (11 atoms, 60 k-points, spin-polarised): 1.7 min on 16 vCPUs (AMD EPYC).", "HSE06 DFPT permittivity and Born charges with their ground state (11 atoms, 60 k-points, further k-points of its own for the field's response, spin-polarised): 2.5 min on 32 vCPUs (AMD EPYC).", "PBEsol+U single point, 6 runs (11 atoms, spin-polarised): from 10 s (40 k-points, light settings) to 48 s (288 k-points) on 4 vCPUs (AMD EPYC), summing to 2.3 min.", "PBEsol+U search for the lowest filling of the orbitals, 2 runs (11 atoms, 3×3×3 k-mesh, spin-polarised, light settings): 8 to 40 s each on 4 vCPUs (AMD EPYC).", "PBEsol+U relaxation (11 atoms, 147 k-points, spin-polarised, 6 steps): 18 s on 16 vCPUs (AMD EPYC).", "PBEsol+U single point with band energies, 3 runs (11 atoms, 288 k-points, spin-polarised): from 18 s (bands at 33 k-points) to 26 s (bands at 267 k-points) on 16 vCPUs (AMD EPYC), summing to 64 s.", "PBEsol+U DFPT Γ-point phonons, permittivity and Born charges with their ground state (11 atoms, 288 k-points, further k-points of its own for the field's response, spin-polarised): 4.7 min on 16 vCPUs (Intel Xeon).", "PBEsol+U DFPT Γ-point phonons with their ground state (11 atoms, 1,080 k-points, spin-polarised): 10 min on 16 vCPUs (Intel Xeon).", "PBEsol+U single point with Berry-phase polarisation, 9 runs (11 atoms, 640 k-points, spin-polarised): 16 to 67 s each on 16 vCPUs, summing to 6.7 min.", "Together these used 35 vCPU-hours."]}}